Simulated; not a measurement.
{"material": "amorphous SiO₂/largely crystalline HfO₂ with an oxide layer of Ce, at 10.9×10¹⁴ cations/cm²", "family": "thinner and thicker dipole layers between amorphous silica and largely crystalline hafnia", "design": {"dopant": "Ce", "codopant": null, "share": 50, "cations": 12}, "added_cations_1e14_per_cm2": {"Ce": 10.88}, "method": "Learned potentials made this structure. NEP89 quenched the two films, and PET-MAD relaxed them, and then, with every mass set to 25 u, melted the middle of the stack at 5000 K, held it at 3200 K for 4.5 ps, cooled it to 1400 K in 9 ps and then to 100 K, and relaxed it. r²SCAN at 500 eV (PAW, Γ point, dipole correction) then relaxed it for up to 12 steps, towards 0.12 eV/Å. Atoms tagged 0 stayed where the potentials put them, and those tagged 2 moved as one body. The undoped stacks' and crystalline oxides' values were calculated beforehand in the DFT code, with the same PAW files. A threshold shift is the vacuum step of a blank, which is the same stack with a layer of HfO₂, less this stack's. The blank's layer has as many cations as this one. What HSE06 adds to the blank is taken from a blank with eight. No cell was tested for whether bonds still join the silica to the hafnia.", "check_against_measurements": "At this dose the method failed its check. With La, Al and Y, mean shifts from the blank were 0.37 V off, where predicting no shift gives 0.29, though the three came out in the measured order. From the stack with no layer, which wasn't the check's zero, they were 0.20 V off. The measured values were interpolated or scaled from other doses, and the other elements and quantities are unchecked at this one. No measured shift was compared for Ce.", "limits": "There is no silicon channel, gate metal or fixed charge, and the layer was put at the interface by hand. The potentials have no explicit long-range electrostatics. PET-MAD's energies favour large dipoles more than r²SCAN's do, so it probably exaggerates differences between layers. The slab's free faces can set its gap. The melt's height is fixed by an assumed volume for each oxide, which the added thickness mostly repeats.", "note": "This is one small glass. Its step scatters from glass to glass by 0.6 to 1.2 V, depending on the layer, so only the mean of many is a prediction. A state's shares are as the DFT code divides it among the atoms, and another division would give other shares.", "zero_of_the_shifts": "The blank only adds HfO₂ to HfO₂, which should shift nothing, yet its vacuum step lies 0.41 ± 0.05 V from that of the stack with no layer, for an unknown cause. So the zero of these shifts is unsure by about that much, and those from the blank were mostly more negative than the measured ones.", "threshold_shift_of_all_cells_V": {"mean": -0.742, "standard_error": 0.063, "cells": 125, "mean_from_the_stack_with_no_layer": -0.341}, "r2SCAN": {"vacuum_step_hafnia_less_silica_eV": 0.202, "slab_gap_eV": 1.276, "highest_filled_state_shares": {"O": 0.95, "Si": 0.0, "Hf": 0.04, "Ce": 0.01}, "lowest_empty_state_shares": {"O": 0.04, "Si": 0.0, "Hf": 0.0, "Ce": 0.96}, "threshold_shift_V": -1.541, "largest_force_left_eV_per_angstrom": 1.03, "dopants": {"Ce": {"effective_coordination_number": 5.01, "oxygen_bond_angstrom": 2.233, "share_of_its_oxygens_on_Si": 0.37, "share_of_its_oxygens_on_Hf": 0.34}}, "Si_O_Si_bridges": 42, "oxygens_on_one_Si": 13, "O_O_bonds": 0}, "structure_from_the_learned_potentials": {"cell_angstrom": [10.5, 10.5, 31.0], "elements": "O O O O O O O O O O Si O O Si O Si O Si Si Si O O Si O Si Si O O O O O O O O O Si Si Si Si O O O O Si Si Si Si O O O O O O Si O Si Si Si O Si Si O O O Si O O O O O O O Hf O O Hf O O O Hf Hf O Hf O Hf Hf Hf Hf O Hf O O Hf O O O Hf Hf Hf O O O O O O O O O O O O Hf Hf O Hf Hf O O O Hf O O Hf O O O O O Hf O O O O O O Hf O O Hf O O O O Hf O O O Ce Ce O O O O Ce O O O Ce O O Ce O O Ce O O Ce O O Ce Ce Ce O O Ce O O Ce O O", "tags": "000000101001100110010111001110000001011111110011010100101011101010111111111211222211112211212122112222211112221211221211111121212122122122112222111111111111111111111111111111111111", "positions_angstrom": [[5.554, 1.892, 6.325], [6.562, 4.452, 5.816], [10.26, 9.547, 7.762], [0.335, 1.472, 8.881], [4.855, 10.169, 7.689], [3.696, 0.195, 5.348], [9.501, 6.783, 13.471], [0.95, 10.071, 5.435], [0.016, 0.479, 12.322], [6.982, 8.707, 7.79], [5.445, 3.518, 6.619], [7.951, 2.04, 17.981], [0.114, 4.746, 16.308], [2.313, 3.588, 6.252], [0.058, 5.784, 8.028], [3.619, 6.757, 9.55], [2.835, 6.183, 13.235], [0.138, 5.9, 6.413], [1.889, 1.726, 8.484], [2.427, 9.396, 14.137], [4.656, 7.613, 8.594], [2.005, 7.03, 9.386], [8.868, 7.51, 14.778], [8.056, 3.876, 9.788], [2.177, 0.62, 5.809], [10.296, 10.442, 9.091], [2.804, 5.504, 16.526], [1.449, 4.509, 10.128], [9.086, 2.888, 12.068], [8.821, 9.131, 5.732], [3.919, 3.954, 6.161], [5.776, 3.847, 8.209], [0.394, 7.495, 6.063], [2.238, 0.575, 7.417], [6.264, 9.827, 5.549], [7.636, 9.577, 10.806], [7.304, 8.705, 6.177], [2.986, 3.922, 9.883], [0.762, 5.955, 9.512], [10.341, 8.341, 11.911], [8.827, 10.249, 9.811], [6.027, 5.399, 10.195], [4.919, 7.914, 13.623], [4.204, 6.813, 12.725], [7.601, 5.665, 6.259], [6.919, 4.729, 9.013], [1.716, 1.52, 14.64], [2.166, 9.363, 12.509], [7.612, 5.646, 7.881], [3.643, 5.169, 9.047], [9.173, 5.46, 5.812], [9.324, 0.713, 16.122], [2.057, 3.175, 7.8], [10.387, 9.056, 6.219], [0.965, 9.897, 10.114], [5.102, 0.3, 6.205], [5.429, 4.593, 11.479], [5.566, 8.991, 8.555], [4.041, 7.032, 11.088], [0.737, 9.628, 11.728], [8.116, 3.98, 11.433], [7.103, 7.134, 5.722], [5.297, 5.531, 12.782], [1.957, 2.213, 5.386], [9.238, 7.037, 11.786], [1.336, 4.87, 5.902], [6.152, 9.493, 10.0], [6.562, 3.496, 11.927], [7.994, 3.114, 15.315], [10.118, 6.305, 10.55], [2.774, 2.24, 9.792], [7.408, 0.047, 12.099], [4.813, 3.068, 20.338], [3.087, 9.458, 19.946], [4.8, 7.113, 21.995], [1.316, 7.358, 24.119], [10.066, 9.709, 19.777], [8.478, 4.58, 21.3], [8.315, 5.992, 25.595], [10.066, 4.693, 25.224], [4.818, 2.109, 24.122], [4.818, 5.989, 25.591], [10.2, 5.667, 21.529], [8.344, 9.84, 21.681], [1.36, 3.148, 20.222], [8.089, 3.034, 19.884], [6.564, 9.942, 25.221], [6.568, 4.696, 25.222], [1.409, 4.524, 21.876], [6.561, 0.433, 21.534], [6.564, 8.469, 23.829], [3.154, 4.298, 19.891], [1.315, 2.107, 24.123], [1.458, 7.122, 21.813], [1.314, 8.798, 25.644], [8.314, 0.74, 25.599], [4.85, 8.346, 20.372], [8.215, 8.382, 20.228], [10.064, 9.943, 25.222], [3.067, 3.218, 23.838], [10.066, 3.219, 23.836], [8.313, 8.798, 25.641], [4.819, 3.549, 25.648], [1.226, 9.851, 21.684], [9.935, 7.158, 20.208], [6.486, 9.546, 19.955], [1.281, 2.631, 18.212], [4.812, 0.74, 25.594], [10.066, 8.469, 23.832], [3.066, 8.47, 23.832], [4.775, 1.825, 22.007], [8.315, 7.357, 24.117], [3.128, 5.685, 21.474], [0.834, 4.527, 13.174], [4.815, 7.357, 24.117], [3.067, 4.693, 25.224], [3.459, 6.859, 19.768], [1.316, 5.988, 25.592], [6.531, 7.038, 20.003], [6.646, 5.663, 21.464], [8.242, 5.503, 11.927], [6.438, 1.774, 20.043], [1.253, 8.428, 20.163], [1.39, 10.342, 17.643], [8.317, 3.55, 25.649], [8.215, 7.086, 21.999], [10.063, 5.94, 23.636], [6.393, 4.311, 19.847], [8.316, 2.106, 24.124], [4.846, 4.567, 21.798], [1.315, 3.547, 25.652], [3.058, 0.691, 23.637], [8.235, 1.853, 21.935], [3.066, 5.942, 23.638], [10.061, 0.691, 23.639], [3.016, 0.365, 21.57], [4.815, 8.797, 25.645], [6.563, 0.691, 23.638], [10.012, 0.591, 21.454], [4.785, 9.797, 21.83], [1.313, 0.738, 25.596], [6.567, 5.941, 23.634], [6.568, 3.22, 23.835], [3.064, 9.944, 25.222], [5.845, 4.636, 16.43], [7.436, 6.856, 15.182], [2.215, 8.048, 14.964], [4.216, 5.463, 17.836], [0.77, 2.873, 12.213], [4.942, 7.593, 16.991], [3.064, 1.729, 20.059], [2.55, 2.053, 15.879], [0.385, 4.897, 19.697], [6.808, 4.74, 14.677], [8.664, 9.106, 14.628], [1.306, 1.842, 21.948], [0.244, 2.224, 14.449], [9.97, 6.1, 18.061], [0.929, 7.763, 18.23], [4.002, 3.861, 11.184], [6.243, 2.016, 16.76], [6.527, 0.447, 14.76], [2.541, 1.835, 13.247], [5.543, 8.816, 15.609], [8.824, 4.309, 18.294], [3.871, 10.134, 14.414], [2.977, 1.2, 17.813], [10.037, 7.325, 15.906], [5.002, 0.288, 17.056], [10.121, 9.414, 17.252], [1.391, 6.049, 14.789], [9.884, 2.827, 16.836], [8.597, 8.151, 18.155], [7.996, 8.02, 11.223], [8.788, 0.645, 13.941], [4.604, 2.882, 18.131], [9.983, 2.142, 20.089], [5.034, 1.222, 13.354], [1.321, 10.43, 14.765], [5.308, 2.789, 14.469]]}, "structure_after_r2SCAN": {"cell_angstrom": [10.5, 10.5, 31.0], "elements": "O O O O O O O O O O Si O O Si O Si O Si Si Si O O Si O Si Si O O O O O O O O O Si Si Si Si O O O O Si Si Si Si O O O O O O Si O Si Si Si O Si Si O O O Si O O O O O O O Hf O O Hf O O O Hf Hf O Hf O Hf Hf Hf Hf O Hf O O Hf O O O Hf Hf Hf O O O O O O O O O O O O Hf Hf O Hf Hf O O O Hf O O Hf O O O O O Hf O O O O O O Hf O O Hf O O O O Hf O O O Ce Ce O O O O Ce O O O Ce O O Ce O O Ce O O Ce O O Ce Ce Ce O O Ce O O Ce O O", "tags": "000000101001100110010111001110000001011111110011010100101011101010111111111211222211112211212122112222211112221211221211111121212122122122112222111111111111111111111111111111111111", "positions_angstrom": [[5.554, 1.892, 6.325], [6.562, 4.452, 5.816], [10.26, 9.547, 7.762], [0.335, 1.472, 8.881], [4.855, 10.169, 7.689], [3.696, 0.195, 5.348], [8.771, 6.923, 13.397], [0.95, 10.071, 5.435], [-0.031, 0.511, 12.381], [6.982, 8.707, 7.79], [5.445, 3.518, 6.619], [8.081, 2.256, 17.677], [0.104, 5.2, 16.075], [2.313, 3.588, 6.252], [0.058, 5.784, 8.028], [3.626, 6.78, 9.558], [2.993, 6.178, 13.25], [0.138, 5.9, 6.413], [1.889, 1.726, 8.484], [2.578, 9.594, 13.993], [4.656, 7.613, 8.594], [2.019, 7.06, 9.368], [8.681, 7.826, 14.754], [8.055, 3.794, 9.689], [2.177, 0.62, 5.809], [10.296, 10.442, 9.091], [2.978, 5.758, 16.324], [1.446, 4.56, 10.142], [9.066, 2.856, 12.029], [8.821, 9.131, 5.732], [3.919, 3.954, 6.161], [5.776, 3.847, 8.209], [0.394, 7.495, 6.063], [2.238, 0.575, 7.417], [6.264, 9.827, 5.549], [7.611, 9.632, 10.688], [7.304, 8.705, 6.177], [2.981, 3.947, 9.867], [0.759, 6.017, 9.502], [10.283, 8.33, 12.139], [8.779, 10.332, 9.717], [6.039, 5.444, 10.154], [5.104, 7.899, 13.645], [4.332, 6.859, 12.718], [7.601, 5.665, 6.259], [6.919, 4.729, 9.013], [2.004, 1.756, 14.501], [2.133, 9.413, 12.435], [7.612, 5.646, 7.881], [3.64, 5.191, 9.042], [9.173, 5.46, 5.812], [9.328, 0.995, 15.615], [2.057, 3.175, 7.8], [10.387, 9.056, 6.219], [0.848, 9.824, 10.167], [5.102, 0.3, 6.205], [5.447, 4.622, 11.421], [5.566, 8.991, 8.555], [4.067, 7.086, 11.087], [0.644, 9.646, 11.794], [8.101, 3.905, 11.321], [7.103, 7.134, 5.722], [5.442, 5.603, 12.683], [1.957, 2.213, 5.386], [9.134, 7.093, 11.731], [1.336, 4.87, 5.902], [6.108, 9.552, 9.97], [6.535, 3.45, 11.756], [8.093, 3.384, 15.026], [10.136, 6.46, 10.519], [2.795, 2.265, 9.772], [7.388, 0.109, 11.964], [4.819, 3.472, 19.982], [3.073, 9.988, 19.398], [4.821, 7.556, 21.542], [1.326, 7.803, 23.689], [10.084, 10.126, 19.386], [8.467, 5.034, 20.871], [8.326, 6.437, 25.164], [10.076, 5.138, 24.793], [4.828, 2.554, 23.692], [4.828, 6.434, 25.161], [10.208, 6.104, 21.118], [8.368, 10.29, 21.276], [1.399, 3.632, 19.812], [8.106, 3.436, 19.541], [6.574, 10.386, 24.791], [6.579, 5.141, 24.792], [1.426, 4.96, 21.445], [6.568, 0.837, 21.125], [6.575, 8.914, 23.399], [3.218, 4.76, 19.485], [1.325, 2.552, 23.693], [1.449, 7.541, 21.419], [1.325, 9.243, 25.214], [8.324, 1.184, 25.168], [4.846, 8.783, 19.886], [8.228, 8.818, 19.85], [10.074, 10.388, 24.792], [3.077, 3.663, 23.407], [10.076, 3.664, 23.405], [8.323, 9.243, 25.211], [4.83, 3.994, 25.218], [1.257, 10.258, 21.257], [9.963, 7.597, 19.79], [6.515, 9.97, 19.551], [1.501, 3.276, 17.759], [4.823, 1.184, 25.164], [10.076, 8.913, 23.402], [3.076, 8.915, 23.402], [4.787, 2.225, 21.598], [8.326, 7.802, 23.686], [3.147, 6.134, 21.086], [0.544, 5.015, 13.051], [4.825, 7.802, 23.687], [3.077, 5.138, 24.794], [3.369, 7.353, 19.406], [1.327, 6.433, 25.162], [6.504, 7.447, 19.559], [6.63, 6.109, 21.053], [8.289, 5.434, 11.732], [6.452, 2.203, 19.66], [1.281, 8.815, 19.761], [1.049, 11.373, 17.236], [8.327, 3.995, 25.218], [8.209, 7.527, 21.556], [10.073, 6.385, 23.206], [6.364, 4.736, 19.405], [8.326, 2.551, 23.693], [4.863, 4.993, 21.412], [1.325, 3.992, 25.221], [3.068, 1.136, 23.207], [8.297, 2.303, 21.464], [3.076, 6.387, 23.207], [10.072, 1.136, 23.208], [3.014, 0.795, 21.168], [4.826, 9.242, 25.215], [6.573, 1.136, 23.207], [10.049, 1.03, 21.019], [4.766, 10.21, 21.349], [1.323, 1.183, 25.166], [6.578, 6.386, 23.204], [6.579, 3.665, 23.404], [3.074, 10.389, 24.792], [5.995, 4.838, 16.268], [7.578, 6.972, 15.65], [2.504, 8.304, 14.919], [4.497, 5.886, 17.6], [0.747, 3.275, 12.322], [5.035, 7.971, 16.988], [3.056, 2.189, 19.699], [3.209, 2.118, 15.477], [0.336, 5.325, 19.278], [7.101, 5.113, 14.509], [8.066, 9.306, 14.596], [1.294, 2.276, 21.515], [0.688, 2.696, 14.534], [9.788, 6.505, 17.682], [0.941, 8.316, 17.796], [3.997, 3.919, 11.182], [6.312, 2.42, 16.522], [6.452, 0.926, 14.564], [2.594, 2.034, 12.982], [5.668, 9.2, 15.483], [8.785, 4.623, 17.915], [4.059, 10.29, 14.031], [3.094, 1.412, 17.576], [10.143, 7.866, 15.498], [5.09, 0.465, 16.815], [10.124, 9.852, 16.94], [1.526, 6.343, 14.808], [10.11, 3.054, 16.757], [8.563, 8.552, 17.792], [7.999, 8.073, 11.019], [8.602, 0.888, 13.68], [4.649, 3.091, 17.826], [10.06, 2.58, 19.569], [4.922, 1.709, 13.234], [1.566, 10.691, 14.666], [5.432, 3.297, 14.217]]}, "run_times": ["melt and quench of 2 cells with the learned potential PET-MAD, 64 runs (180 atoms): 2,544 to 5,465 s each on 4 vCPUs (AMD EPYC, Intel Xeon).", "r²SCAN relaxation, 127 runs (180 atoms): 558 to 12,392 s each on 16 vCPUs (AMD EPYC, Intel Xeon).", "HSE06 single point, 4 runs (180 atoms): 775 to 987 s each on 16 vCPUs (AMD EPYC, Intel Xeon)."]}